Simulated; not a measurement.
{"material": "amorphous Al₈₄Si₁₆ oxide", "family": "amorphous high-κ oxides", "design": {"base": "Al", "second": "Si", "second_percent": 16, "third": null, "third_percent": 0, "fourth": null, "fourth_percent": 0, "nitrogen": 0}, "nominal_atomic_percent": {"Al": 32.56, "O": 61.24, "Si": 6.2}, "method": "One cell of this glass, which learned potentials quenched from the melt and DFT then relaxed. One cell's values scatter about the glass's. Springs kept the hot anions from pairing. So fast a quench leaves more disorder than a real glass has, and the composition may really crystallise or unmix. VASP then calculated the cells in r²SCAN+rVV10 at one k-point, without spin. A learned potential proposes how the ions follow a strain or a field, and directions in which it slides are pinned. That can leave one cell's modulus a fifth too high. The moduli are Voigt's averages, an upper bound. Neighbours are counted within 1.32 times the cation's usual distance to its three nearest anions, and their means are over the cations. The mean bond length averages each kind of bond's median. The formation energy is from the elements' crystals and molecules, with no correction. The electrons' responses are plain r²SCAN's. The spectrum is of independent electrons on a finer mesh, with the empty bands raised by HSE06's shift. Tauc's line is fitted where α is 30,000 to 200,000 per cm, and no gap is given where it ends well below the cells' lowest transitions. The index is at 633 nm, from ε∞ in a finite field, with that spectrum's dispersion.", "check_against_measurements": {"summary": "Against measurements on dense films and bulk glasses of oxides and oxynitrides, this method's mean error, and its root-mean-square error in a change, were: density 1% low and 5% (45 cases); Young's modulus 18% low and 21% (29 cases); index 1% high and 3% (34 cases); dielectric constant κ 3% low and 37% (76 cases); Tauc gap 13% low and 23% (31 cases, and 1 with no value). Over amorphous materials of all sorts, they were 1% high and 2% for 50 bond lengths, and 1% high and 13% for 53 coordination numbers. No formation energy or thermal conductivity was compared.", "properties": {"density": {"bar": "met", "least_change_taken_as_resolved": "12%"}, "Young's modulus": {"bar": "missed, with an error in a change of 21% (23% among films), against a bar of 11% and 64% for predicting no change", "least_change_taken_as_resolved": "26%"}, "refractive index": {"bar": "missed, with an error in a change of 4.1% among films, against a bar of 3.5% and 19% for predicting no change", "least_change_taken_as_resolved": "7%"}, "dielectric constant κ": {"bar": "missed, with an error in a change of 37% (45% among films), against a bar of 15% and 90% for predicting no change", "least_change_taken_as_resolved": "57%"}, "Tauc gap": {"bar": "missed, with an error in a change of 23%, against a bar of 9% and 39% for predicting no change", "least_change_taken_as_resolved": "26%"}, "mean bond length": {"bar": "missed, with an error in a change of 2.7% among films, against a bar of 2% and 22% for predicting no change", "least_change_taken_as_resolved": "4%"}, "mean coordination number": {"bar": "missed, with an error in a change of 13% (15% among films), against a bar of 10% and 69% for predicting no change", "least_change_taken_as_resolved": "17%"}}}, "atoms_in_the_cell": {"Al": 32, "O": 60, "Si": 6}, "density_g_per_cm3": 3.177, "youngs_modulus_gpa": 169.08, "mean_coordination": 4.632, "mean_bond_length_angstrom": 1.789, "formation_energy_ev_per_atom": -3.181, "static_dielectric_constant": 8.265, "refractive_index": 1.668, "tauc_gap_ev": 5.725, "bulk_modulus_gpa": 123.424, "shear_modulus_gpa": 66.479, "electronic_dielectric_constant": 2.744, "hse06_gap_between_levels_at_gamma_ev": 5.566, "failures": [], "structure_from_the_learned_potential": {"cubic_cell_side_angstrom": 10.133, "positions_angstrom": {"Al": [[3.092, 4.789, 0.265], [1.638, 9.063, 9.024], [0.932, 5.172, 4.468], [6.896, 0.216, 4.267], [5.909, 4.658, 8.953], [5.788, 0.222, 7.337], [9.3, 9.285, 4.308], [2.617, 0.087, 6.103], [10.062, 8.318, 1.433], [6.064, 8.536, 1.775], [5.781, 1.86, 9.488], [4.674, 5.341, 6.027], [8.918, 5.472, 2.402], [9.462, 3.997, 6.95], [8.464, 2.091, 2.724], [4.509, 0.581, 2.079], [8.457, 3.459, 10.062], [9.826, 1.143, 0.478], [2.697, 1.788, 0.451], [8.221, 4.044, 4.545], [4.424, 6.09, 2.725], [0.959, 1.614, 8.248], [6.956, 6.918, 7.359], [3.128, 7.854, 1.016], [2.119, 6.054, 7.485], [6.205, 2.883, 6.402], [6.912, 7.005, 4.318], [3.596, 3.158, 7.745], [1.352, 0.547, 2.993], [7.906, 6.578, 0.236], [7.921, 9.444, 9.53], [0.81, 3.671, 2.057]], "O": [[5.863, 7.186, 2.877], [4.019, 6.196, 4.542], [9.659, 4.732, 5.349], [0.557, 2.581, 6.659], [5.168, 2.024, 7.751], [9.554, 1.953, 9.065], [10.042, 8.895, 5.773], [4.11, 9.737, 7.085], [2.411, 2.482, 8.86], [3.399, 8.479, 9.204], [1.453, 8.244, 0.561], [3.132, 4.614, 6.8], [2.876, 7.363, 2.827], [1.883, 5.631, 9.428], [7.878, 4.98, 1.022], [6.745, 3.264, 9.557], [1.354, 0.596, 9.951], [7.013, 2.867, 3.58], [0.38, 1.772, 2.096], [3.033, 1.977, 6.256], [4.646, 1.821, 3.335], [1.564, 0.076, 7.549], [8.568, 0.764, 3.907], [8.851, 4.407, 8.588], [0.364, 9.184, 2.987], [8.246, 1.986, 1.025], [4.958, 4.429, 2.612], [7.817, 5.61, 3.83], [3.908, 6.21, 0.974], [0.062, 4.12, 0.427], [6.202, 10.085, 2.66], [2.433, 3.443, 1.265], [3.776, 6.906, 7.205], [6.161, 6.509, 5.832], [8.998, 9.152, 8.214], [1.731, 3.577, 4.309], [2.731, 0.703, 2.004], [9.249, 3.631, 3.042], [4.515, 1.483, 0.468], [9.536, 6.641, 9.675], [0.62, 5.114, 7.589], [0.638, 5.411, 2.734], [1.082, 7.712, 7.82], [6.677, 0.44, 8.935], [7.033, 8.208, 0.348], [8.824, 7.197, 1.935], [2.962, 8.876, 4.989], [9.151, 9.662, 0.667], [6.372, 0.905, 5.815], [6.727, 6.191, 8.975], [5.742, 4.457, 7.242], [8.609, 7.005, 6.897], [5.944, 8.421, 7.734], [7.907, 3.28, 6.147], [4.271, 4.133, 9.288], [1.484, 0.967, 4.716], [4.434, 8.995, 1.388], [1.649, 6.56, 5.25], [7.599, 8.651, 4.457], [5.202, 3.692, 5.11]], "Si": [[4.281, 8.285, 7.855], [5.368, 3.211, 3.546], [9.724, 8.147, 7.162], [2.825, 7.382, 4.457], [0.171, 5.258, 9.231], [1.687, 2.446, 5.449]]}}, "structure_relaxed_by_dft": {"cubic_cell_side_angstrom": 10.135, "positions_angstrom": {"Al": [[3.09, 4.797, 0.266], [1.638, 9.064, 9.027], [0.943, 5.17, 4.467], [6.895, 0.222, 4.264], [5.908, 4.662, 8.962], [5.792, 0.225, 7.336], [9.299, 9.295, 4.312], [2.624, 0.089, 6.11], [10.065, 8.325, 1.442], [6.066, 8.54, 1.775], [5.788, 1.854, 9.492], [4.672, 5.344, 6.031], [8.918, 5.477, 2.405], [9.468, 3.994, 6.948], [8.471, 2.091, 2.726], [4.507, 0.581, 2.075], [8.454, 3.46, 10.061], [9.824, 1.146, 0.48], [2.695, 1.789, 0.446], [8.225, 4.049, 4.548], [4.42, 6.095, 2.727], [0.957, 1.607, 8.253], [6.962, 6.915, 7.358], [3.124, 7.862, 1.013], [2.118, 6.053, 7.486], [6.206, 2.886, 6.408], [6.911, 7.012, 4.318], [3.601, 3.158, 7.748], [1.353, 0.554, 2.998], [7.908, 6.583, 0.236], [7.926, 9.448, 9.531], [0.805, 3.675, 2.052]], "O": [[5.862, 7.189, 2.878], [4.015, 6.195, 4.546], [9.671, 4.722, 5.344], [0.568, 2.581, 6.665], [5.174, 2.024, 7.756], [9.553, 1.948, 9.064], [10.046, 8.898, 5.773], [4.114, 9.74, 7.091], [2.415, 2.476, 8.857], [3.401, 8.48, 9.211], [1.45, 8.252, 0.563], [3.13, 4.61, 6.801], [2.875, 7.367, 2.83], [1.882, 5.629, 9.426], [7.878, 4.984, 1.021], [6.743, 3.264, 9.557], [1.35, 0.602, 9.953], [7.015, 2.872, 3.575], [0.371, 1.775, 2.1], [3.046, 1.973, 6.265], [4.644, 1.815, 3.339], [1.569, 0.072, 7.553], [8.571, 0.77, 3.911], [8.851, 4.404, 8.583], [0.365, 9.194, 2.993], [8.243, 1.99, 1.025], [4.949, 4.431, 2.615], [7.822, 5.617, 3.837], [3.902, 6.216, 0.975], [0.054, 4.117, 0.425], [6.21, 10.093, 2.65], [2.426, 3.448, 1.259], [3.785, 6.897, 7.214], [6.158, 6.513, 5.831], [9.014, 9.146, 8.226], [1.743, 3.58, 4.312], [2.728, 0.713, 2.004], [9.25, 3.637, 3.04], [4.516, 1.481, 0.465], [9.534, 6.643, 9.673], [0.62, 5.114, 7.587], [0.642, 5.413, 2.734], [1.092, 7.71, 7.818], [6.682, 0.436, 8.935], [7.036, 8.213, 0.345], [8.827, 7.2, 1.937], [2.966, 8.878, 5.001], [9.152, 9.666, 0.672], [6.374, 0.913, 5.812], [6.727, 6.193, 8.978], [5.737, 4.459, 7.25], [8.617, 6.998, 6.897], [5.953, 8.421, 7.728], [7.906, 3.285, 6.149], [4.269, 4.137, 9.294], [1.493, 0.969, 4.719], [4.431, 8.999, 1.393], [1.648, 6.559, 5.259], [7.598, 8.657, 4.457], [5.207, 3.695, 5.113]], "Si": [[4.289, 8.283, 7.862], [5.368, 3.21, 3.549], [9.733, 8.143, 7.163], [2.822, 7.383, 4.462], [0.167, 5.256, 9.229], [1.7, 2.449, 5.455]]}}, "run_times": ["melt and quench on the learned potential PET-MAD-S 1.6, 6 runs (98 atoms): 2,680 to 3,537 s each on 4 vCPUs (Intel Xeon).", "r²SCAN+rVV10 relaxation in VASP, 6 runs (98 atoms): 177 to 312 s each on 16 vCPUs (AMD EPYC, Intel Xeon).", "r²SCAN response to a field in VASP, 4 runs (98 atoms): 409 to 612 s each on 16 vCPUs (AMD EPYC, Intel Xeon).", "r²SCAN+rVV10 force constants in VASP, 4 runs (98 atoms): 365 to 500 s each on 16 vCPUs (AMD EPYC, Intel Xeon).", "r²SCAN+rVV10 elastic constants in VASP, 6 runs (98 atoms): 438 to 935 s each on 16 vCPUs (AMD EPYC, Intel Xeon).", "HSE06 levels in VASP, 4 runs (98 atoms): 93 to 107 s each on 16 vCPUs (AMD EPYC).", "r²SCAN optical spectrum in VASP, 4 runs (98 atoms): 252 to 615 s each on 16 vCPUs (AMD EPYC, Intel Xeon)."]}